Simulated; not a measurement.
{"title": "SiH₃* → SiH₂* + H*, at two neighbouring rebonded atoms at a step's foot (Si–SiH₃ and Si–H) on Si(001)-2×1 with rebonded SB steps", "sort": "decomposition of an adsorbed fragment", "process": "epitaxy on Si from the vapour, or its doping, pretreatment or contamination", "equation": "SiH₃* → SiH₂* + H*", "surface": "Si(001)-2×1 with rebonded SB steps: a strip of the top layer, three dimers long, that repeats every eight surface spacings. The steps cross its dimer rows, and the lower terrace's first atoms are bonded to their edges. It is clean but for the reacting site. The site is two neighbouring rebonded atoms at a step's foot (Si and Si), of which the first bears SiH₃ and the second H. In the equation, * marks a group on the surface.", "series": [{"series": "decomposition of an adsorbed fragment, as the face changes (reaction: SiH₃* → SiH₂* + H*; crystal: Si; cover of the other sites: none; other atom's group: H)", "what_changes": "the face", "here": "(001)-2×1 with rebonded SB steps, at two neighbouring rebonded atoms at a step's foot (Si–SiH₃ and Si–H)"}, {"series": "decomposition of an adsorbed fragment, as the reaction changes (crystal: Si; face: (001)-2×1 with rebonded SB steps; cover of the other sites: none; site: two neighbouring rebonded atoms at a step's foot; other atom's group: H)", "what_changes": "the reaction", "here": "SiH₃* → SiH₂* + H*, at two neighbouring rebonded atoms at a step's foot (Si–SiH₃ and Si–H)"}], "method": {"slab": "The slab has 7 atomic layers, and was built at the bulk's r²SCAN+rVV10 lattice constants. Its lowest two layers are held, as is the underside's ending of H. The top's reconstruction and cover were chosen, and weren't tested against others. For this record DFT relaxed all but the 128 held atoms of the slab's 273 (Si₂₀₅H₆₈), in a periodic cell of 15.37 by 30.75 Å at 90° (4.73 nm²) that is 22.5 Å high.", "dft": "Plane-wave PAW DFT in our DFT code, with a cutoff of 510 eV (around which the plane waves fade out), the single k-point (0.25, 0.25), Gaussian smearing of 0.02 eV and a dipole correction. Structures were converged on r²SCAN+rVV10's own forces, to 0.03 eV/Å unless a doubt says otherwise, by our optimiser, in which a learned potential only chooses the next point. Each energy is then a single point with a search for lower electronic states, magnetic ones included. The values in HSE06-D3(BJ), rev-vdW-DF2 and RPBE are such single points on r²SCAN+rVV10's structures, and not those methods' own minima or saddles. RPBE has no dispersion term, so can put a state that dispersion binds, as it does a large adsorbed molecule, far too high.", "search": "Paths were searched with the potential PET-MAD (PET-MAD-S 1.6, learned from r²SCAN without spin), with D3(BJ) added. From 5 choices of reacting atoms it relaxed 98 poses with the bonds half made, tried to climb from 7 of them to saddles, and drove the bonds from 10 other starts, and found 8 paths, repeats included. The choices were of these sorts: the group's H moves to a surface Si atom that is two bonds from its site, and its Si atom bonds to a surface Si atom that is bonded to its site; the group's H moves to a surface Si atom that is two bonds from its site, and its Si atom bonds to a surface Si atom that is two bonds from its site; the group's H moves to a surface Si atom that is three or more bonds from its site, and its Si atom bonds to a surface Si atom that is bonded to its site; the group's H moves to a surface Si atom that is three or more bonds from its site, and its Si atom bonds to a surface Si atom that is two bonds from its site. One of the lowest paths was then tried in DFT. Each saddle has a negative curvature in DFT, and was followed down on both sides. A lower path, or another reaction altogether, may exist.", "zero_point_terms": "They are harmonic, from the vibrations of 14 atoms at and around the reacting bonds, with all the others held. Each is for r²SCAN+rVV10's own states, and needn't suit a method whose value is between others."}, "known_errors": ["This sort of step missed our check against measurements. Against a barrier that we estimated from the measured lifetime of SiH₃ on Si(001) and an assumed prefactor, with zero-point terms added and the lowest of our mechanisms, r²SCAN+rVV10 was 0.34 eV too low (36% of its size). On the same structures the error was 0.34 eV (37%) in HSE06-D3(BJ), 0.53 eV (56%) in rev-vdW-DF2, 0.40 eV (43%) in RPBE.", "In 94 random steps of this kind, a second search with two to four times the tries found a path more than 0.1 eV lower, or one with no barrier, in 6, where barriers averaged 1.0 eV. Six slower ones hadn't ended, and neither search can find a mechanism that wasn't among its routes.", "On our structures, mostly of non-metals, VASP's single points repeated 133 of r²SCAN+rVV10's barriers to 0.008 eV on average (1% of their mean size), and 159 reaction energies to 0.012 eV (1%). A finer k-mesh moved such values by under 0.01 eV on average (under 1%), and by 0.17 eV at most.", "Energies are electronic ones, extrapolated to no smearing, with no zero-point, thermal or entropy terms and no spin–orbit coupling. They hold for this slab and coverage, and the slab's size wasn't varied for this case."], "doubts": ["Some of these results are doubtful; see the notes after them."], "reacting_bonds": {"site_and_mechanism": "the group's H moves to a surface Si atom that is two bonds from its site, and its Si atom bonds to a surface Si atom that is bonded to its site", "bonds_to_form": ["H273–Si22", "Si270–Si27"], "bonds_to_break": ["Si270–H273"], "bonds_free_to_break_or_stay": ["Si23–Si27"]}, "outcome": "Two saddles were found on the path.", "values": [{"quantity": "barrier", "definition": "The energy of saddle 1 less that of the surface before the step. It's the path's largest rise from a minimum to a later saddle.", "eV": {"r²SCAN+rVV10": 0.78, "HSE06-D3(BJ)": 0.86, "rev-vdW-DF2": 0.8, "RPBE": 0.84}, "agreement": "The slab's 3 methods with dispersion span 0.08 eV, or 10% of r²SCAN+rVV10's value.", "zero_point_term_to_add_eV": {"r²SCAN+rVV10": -0.1}}, {"quantity": "reverse barrier", "definition": "The energy of saddle 1 less that of the path's end. It's the largest such rise on the way back from the path's end.", "eV": {"r²SCAN+rVV10": 1.5, "HSE06-D3(BJ)": 1.59, "rev-vdW-DF2": 1.32, "RPBE": 1.21}, "agreement": "The slab's 3 methods with dispersion span 0.27 eV, or 18% of r²SCAN+rVV10's value.", "zero_point_term_to_add_eV": {"r²SCAN+rVV10": -0.12}}, {"quantity": "reaction energy", "definition": "The energy of the path's end less that of the surface before the step. It's negative where the step releases energy. The product is the minimum in which this path ends, and may not be the lowest.", "eV": {"r²SCAN+rVV10": -0.72, "HSE06-D3(BJ)": -0.73, "rev-vdW-DF2": -0.52, "RPBE": -0.37}, "agreement": "The slab's 3 methods with dispersion agree on the sign, and span 0.21 eV, or 29% of r²SCAN+rVV10's value. RPBE, without dispersion, has the same sign as r²SCAN+rVV10.", "zero_point_term_to_add_eV": {"r²SCAN+rVV10": 0.02}}, {"quantity": "reaction energy to the lowest product found", "definition": "The same equation's energy, to the lowest product of a separate search over sites and conformers, which a learned potential proposed and DFT relaxed. No path to that product was calculated. This case's series take this value. Its route or site, before it relaxed: the group's H moves to a surface Si atom that is two bonds from its site, and its Si atom bonds to a surface Si atom that is two bonds from its site. In it Si3 is bonded to H272, Si4, Si27 and Si31; Si22 is bonded to Si54, Si270, Si53 and Si26; Si270 is bonded to H273, H271, Si23 and Si22; H272 is bonded to Si3. Its total moment in r²SCAN+rVV10 is 0.0 μB, unlike that of the path's end. It's the lower of the two in r²SCAN+rVV10, but in HSE06-D3(BJ) the product of the plain reaction energy lies lower.", "eV": {"r²SCAN+rVV10": -0.77, "HSE06-D3(BJ)": -0.7, "rev-vdW-DF2": -0.57, "RPBE": -0.59}, "agreement": "The slab's 3 methods with dispersion agree on the sign, and span 0.20 eV, or 26% of r²SCAN+rVV10's value. RPBE, without dispersion, has the same sign as r²SCAN+rVV10."}], "rate_constants": {"about": "log₁₀ of rates in s⁻¹ over one saddle at one site, by harmonic transition-state theory. Each takes its method's energies, and r²SCAN+rVV10's quantum vibrations of the atoms that the zero-point terms cover, with those under 50 cm⁻¹ raised to that. The spread is that of the methods with dispersion. It isn't the whole error, since tunnelling, other paths, anharmonic motion and the other atoms' entropy are left out. None is given where a barrier is too low for the theory, or from a molecule that the method binds by under 3kT. They haven't been checked against measurements, and aren't rates of growth or etching.", "tables": [{"of": "From the surface before the step over saddle 1.", "rates": [{"celsius": 400, "log10_per_second": {"r²SCAN+rVV10": 7.2, "HSE06-D3(BJ)": 6.6, "rev-vdW-DF2": 7.1, "RPBE": 6.7}, "spread_in_decades": 0.6}, {"celsius": 600, "log10_per_second": {"r²SCAN+rVV10": 8.4, "HSE06-D3(BJ)": 8.0, "rev-vdW-DF2": 8.3, "RPBE": 8.1}, "spread_in_decades": 0.4}, {"celsius": 800, "log10_per_second": {"r²SCAN+rVV10": 9.2, "HSE06-D3(BJ)": 8.8, "rev-vdW-DF2": 9.1, "RPBE": 8.9}, "spread_in_decades": 0.4}, {"celsius": 1000, "log10_per_second": {"r²SCAN+rVV10": 9.7, "HSE06-D3(BJ)": 9.4, "rev-vdW-DF2": 9.7, "RPBE": 9.5}, "spread_in_decades": 0.3}]}, {"of": "Backwards from the path's end over saddle 1.", "rates": [{"celsius": 400, "log10_per_second": {"r²SCAN+rVV10": 3.3, "HSE06-D3(BJ)": 2.6, "rev-vdW-DF2": 4.6, "RPBE": 5.4}, "spread_in_decades": 2.0}, {"celsius": 600, "log10_per_second": {"r²SCAN+rVV10": 5.7, "HSE06-D3(BJ)": 5.2, "rev-vdW-DF2": 6.8, "RPBE": 7.4}, "spread_in_decades": 1.6}, {"celsius": 800, "log10_per_second": {"r²SCAN+rVV10": 7.3, "HSE06-D3(BJ)": 6.9, "rev-vdW-DF2": 8.1, "RPBE": 8.6}, "spread_in_decades": 1.2}, {"celsius": 1000, "log10_per_second": {"r²SCAN+rVV10": 8.4, "HSE06-D3(BJ)": 8.0, "rev-vdW-DF2": 9.1, "RPBE": 9.5}, "spread_in_decades": 1.1}]}]}, "notes": ["HSE06-D3(BJ)'s values are less sure, since the program warned of the surface before the step, saddle 1, saddle 2 and the path's end (dispersion reference change).", "rev-vdW-DF2's values are less sure, since the program warned of saddle 2 (unconfirmed state).", "In rev-vdW-DF2 the atoms' moments differ much from r²SCAN+rVV10's in the surface before the step, saddle 1, saddle 2 and the path's end.", "RPBE's values are less sure, since the program warned of saddle 2 (unconfirmed state).", "In RPBE the atoms' moments differ much from r²SCAN+rVV10's in the surface before the step."], "states": {"about": "All of these are r²SCAN+rVV10's, unless a key names another method. An atom's number is its place in the cell, and a bonded neighbour is any atom within about 1.3 times the sum of the covalent radii, which at a saddle can be a mere contact. Energies count from the surface before the step, with any arriving gas far away. An imaginary wavenumber is from DFT's curvature along a direction that the optimiser's model gave, so its size is a lower limit. Stiff vibrations are the harmonic ones above 1300 cm⁻¹, of the atoms around the reacting bonds alone. Bader's charges are left out where their basins were doubtful, and on a slab with covalent bonds between like atoms, where their signs can mislead. Löwdin's are on another scale, and are too positive by the electrons that their orbitals miss, as their mean shows. Atoms' moments are Hirshfeld's. A slab's gap and edges are those of the whole thin slab at its k-points, surface states and underside included, so they aren't the material's own. Those points omit Γ, so they can overstate even the slab's gap, and serve only to compare states. The dipole is the whole cell's, and is positive where its positive end is on top.", "in_order": [{"state": "the surface before the step", "is": "a minimum", "energy_eV": 0.0, "lengths_Å": {"H273–Si22": 3.96, "Si270–Si27": 4.06, "Si270–H273": 1.49, "Si23–Si27": 2.5}, "stiff_vibrations_per_cm": [2192, 2207, 2212], "bonded_neighbours_Å": {"Si22": "Si53 2.37, Si54 2.38, Si26 2.48", "Si23": "Si270 2.34, Si55 2.39, Si54 2.39, Si27 2.50", "Si27": "Si59 2.34, Si58 2.35, Si3 2.43, Si23 2.50", "Si270": "H272 1.49, H273 1.49, H271 1.49, Si23 2.34", "H273": "Si270 1.49"}, "loewdin_charges_e": {"Si22": 0.04, "Si23": 0.03, "Si27": 0.05, "Si270": 0.41, "H273": -0.06, "mean of all atoms": 0.04}, "moments_muB": {"cell": 0.0, "Si21": -0.56, "Si22": 0.55, "Si5": -0.34, "Si1": 0.32}, "gap_eV": {"r²SCAN+rVV10": 0.41, "HSE06-D3(BJ)": 0.69}, "band_edges_from_the_vacuum_eV": {"r²SCAN+rVV10": {"highest_filled": -5.01, "lowest_empty": -4.6}, "HSE06-D3(BJ)": {"highest_filled": -5.11, "lowest_empty": -4.42}}, "dipole_e_Å": -0.22}, {"state": "the path's start", "is": "a minimum", "energy_eV": 0.0, "lengths_Å": {"H273–Si22": 3.87, "Si270–Si27": 4.04, "Si270–H273": 1.49, "Si23–Si27": 2.5}}, {"state": "saddle 1", "is": "a saddle", "energy_eV": 0.78, "lengths_Å": {"H273–Si22": 1.63, "Si270–Si27": 4.01, "Si270–H273": 2.05, "Si23–Si27": 2.49}, "angles_deg": {"Si270–H273–Si22": 134, "H273–Si270–Si27": 90, "Si23–Si27–Si270": 32}, "imaginary_wavenumber_per_cm": 804, "stiff_vibrations_per_cm": [1315, 2173, 2203], "bonded_neighbours_Å": {"Si22": "H273 1.63, Si54 2.38, Si53 2.42, Si26 2.49", "Si23": "Si270 2.32, Si54 2.40, Si55 2.42, Si27 2.49", "Si27": "Si59 2.34, Si58 2.35, Si3 2.43, Si23 2.49", "Si270": "H272 1.49, H271 1.49, Si23 2.32", "H273": "Si22 1.63"}, "loewdin_charges_e": {"Si22": 0.13, "Si23": 0.02, "Si27": 0.05, "Si270": 0.34, "H273": -0.06, "mean of all atoms": 0.04}, "moments_muB": {"cell": 0.0, "Si21": -0.56, "Si270": 0.43, "Si2": -0.39, "Si1": 0.37}, "gap_eV": {"r²SCAN+rVV10": 0.38, "HSE06-D3(BJ)": 0.67}, "dipole_e_Å": -0.16}, {"state": "intermediate 1", "is": "a minimum", "energy_eV": 0.35, "lengths_Å": {"H273–Si22": 1.49, "Si270–Si27": 4.02, "Si270–H273": 3.91, "Si23–Si27": 2.5}}, {"state": "saddle 2", "is": "a saddle", "energy_eV": 0.6, "lengths_Å": {"H273–Si22": 1.49, "Si270–Si27": 2.97, "Si270–H273": 3.89, "Si23–Si27": 2.53}, "angles_deg": {"Si270–H273–Si22": 94, "H273–Si270–Si27": 96, "Si23–Si27–Si270": 48}, "imaginary_wavenumber_per_cm": 120, "stiff_vibrations_per_cm": [2151, 2165, 2205], "bonded_neighbours_Å": {"Si22": "H273 1.49, Si53 2.38, Si54 2.39, Si26 2.49", "Si23": "Si270 2.27, Si54 2.37, Si55 2.37, Si27 2.53", "Si27": "Si58 2.35, Si59 2.37, Si3 2.43, Si23 2.53", "Si270": "H272 1.49, H271 1.49, Si23 2.27", "H273": "Si22 1.49"}, "loewdin_charges_e": {"Si22": 0.17, "Si23": 0.05, "Si27": 0.04, "Si270": 0.26, "H273": -0.04, "mean of all atoms": 0.04}, "moments_muB": {"cell": 0.0, "Si21": -0.58, "Si270": 0.51, "Si2": -0.4, "Si1": 0.37}, "gap_eV": {"r²SCAN+rVV10": 0.31, "HSE06-D3(BJ)": 0.59}, "dipole_e_Å": -0.18}, {"state": "the path's end", "is": "a minimum", "energy_eV": -0.72, "lengths_Å": {"H273–Si22": 1.49, "Si270–Si27": 2.35, "Si270–H273": 4.2, "Si23–Si27": 3.73}, "stiff_vibrations_per_cm": [2163, 2170, 2184], "bonded_neighbours_Å": {"Si22": "H273 1.49, Si53 2.38, Si54 2.40, Si26 2.50", "Si23": "Si270 2.32, Si54 2.33, Si55 2.34", "Si27": "Si270 2.35, Si59 2.36, Si3 2.36, Si58 2.37", "Si270": "H272 1.49, H271 1.49, Si23 2.32, Si27 2.35", "H273": "Si22 1.49"}, "loewdin_charges_e": {"Si22": 0.18, "Si23": 0.01, "Si27": 0.05, "Si270": 0.28, "H273": -0.04, "mean of all atoms": 0.04}, "moments_muB": {"cell": -2.0, "Si21": -0.59, "Si23": -0.56, "Si2": -0.37, "Si1": 0.36}, "gap_eV": {"r²SCAN+rVV10": 0.38, "HSE06-D3(BJ)": 0.67}, "dipole_e_Å": -0.25}]}, "structures": {"about": "Positions in Å of the reacting groups and the atoms that hold them, with the vacuum along +z. The slab is periodic in its plane, so two bonded atoms may be printed a cell apart. The minima and saddles are r²SCAN+rVV10's.", "the path's start": "Si3 8.37 15.01 14.91; Si22 3.84 10.58 13.70; Si23 7.70 10.59 13.75; Si26 3.80 13.06 13.57; Si27 7.75 13.08 13.58; Si53 1.92 9.80 12.53; Si54 5.78 9.84 12.54; Si55 9.59 9.81 12.50; Si58 5.78 13.44 12.35; Si59 9.61 13.36 12.17; Si270 7.67 9.80 15.95; H271 7.72 8.32 15.96; H272 8.81 10.34 16.73; H273 6.40 10.25 16.58", "saddle 1": "Si3 8.35 15.02 14.91; Si22 3.93 10.57 13.73; Si23 7.62 10.61 13.74; Si26 3.82 13.06 13.57; Si27 7.73 13.09 13.57; Si53 1.94 9.79 12.59; Si54 5.77 9.87 12.40; Si55 9.57 9.79 12.56; Si58 5.77 13.46 12.32; Si59 9.61 13.35 12.18; Si270 6.60 9.88 15.68; H271 6.43 8.40 15.75; H272 6.98 10.42 17.02; H273 4.65 10.21 15.14", "saddle 2": "Si3 8.39 15.05 14.82; Si22 3.82 10.56 13.73; Si23 7.71 10.53 13.65; Si26 3.78 13.05 13.57; Si27 7.71 13.06 13.60; Si53 1.91 9.81 12.52; Si54 5.74 9.84 12.52; Si55 9.64 9.77 12.49; Si58 5.75 13.44 12.35; Si59 9.60 13.37 12.21; Si270 7.50 11.12 15.84; H271 6.63 10.43 16.83; H272 8.79 11.53 16.45; H273 3.82 10.07 15.14", "the path's end": "Si3 8.36 15.33 15.08; Si22 3.82 10.52 13.72; Si23 7.67 9.75 13.76; Si26 3.79 13.02 13.58; Si27 7.73 13.48 13.76; Si53 1.90 9.80 12.51; Si54 5.71 9.72 12.49; Si55 9.62 9.70 12.47; Si58 5.78 13.46 12.41; Si59 9.55 13.38 12.26; Si270 7.71 11.59 15.16; H271 6.50 11.65 16.04; H272 8.92 11.60 16.01; H273 3.81 10.03 15.13"}, "notes_on_the_results": {"doubts": ["In at least one state a bare dimer is flat, with opposed spins, where the clean face's are buckled. The values may include that change, whose sign depends on the method.", "The program warned of the lowest product in HSE06-D3(BJ) (dispersion reference change).", "The total spin changes between saddle 1 and intermediate 1. The crossing between the spin states wasn't calculated, and may lie higher or slow the step.", "The total spin changes between intermediate 1 and saddle 2. The crossing between the spin states wasn't calculated, and may lie higher or slow the step.", "The total spin changes between saddle 2 and the path's end. The crossing between the spin states wasn't calculated, and may lie higher or slow the step.", "The program warned of the electronic state or energy of the surface before the step (unconfirmed state).", "The program warned of the electronic state or energy of the path's start (unconfirmed state).", "The program warned of the electronic state or energy of intermediate 1 (uncompensated moments)."]}, "run_times": ["relaxations with the learned potential PET-MAD and D3(BJ) (273 atoms): 129 s on 8 vCPUs (AMD EPYC).", "r²SCAN+rVV10 relaxation in our DFT code, with the learned potential PET-MAD choosing the steps, 15 runs (273 atoms): 282 to 8,694 s each on 16 vCPUs (AMD EPYC, Intel Xeon).", "a run of our DFT code that needed more memory, 21 runs (273 atoms): 382 to 1,943 s each on 16 vCPUs (AMD EPYC, AMD EPYC 9755, Intel Xeon, Intel Xeon Platinum 8488C).", "r²SCAN+rVV10 single point in our DFT code, with a search for lower electronic states, 18 runs (273 atoms): 859 to 3,123 s each on 32 vCPUs (AMD EPYC, AMD EPYC 9755, Intel Xeon, Intel Xeon 6975P-C, Intel Xeon Platinum 8375C).", "search for the step's paths with the learned potential PET-MAD and D3(BJ) (273 atoms): 8,784 s on 16 vCPUs (AMD EPYC).", "r²SCAN+rVV10 search for saddles and their ends in our DFT code, with the learned potential PET-MAD choosing the steps (273 atoms): 31,972 s on 16 vCPUs (AMD EPYC).", "rev-vdW-DF2 single point in our DFT code, with a search for lower electronic states, 2 runs (273 atoms): 674 to 798 s each on 32 vCPUs (AMD EPYC).", "RPBE single point in our DFT code, with a search for lower electronic states, 2 runs (273 atoms): 2,068 to 3,533 s each on 16 vCPUs (Intel Xeon).", "HSE06-D3(BJ) single point in our DFT code, with a search for lower electronic states, 2 runs (273 atoms): 86 to 95 s each on one H100.", "rev-vdW-DF2 single points on 3 structures in our DFT code, with a search for lower electronic states (273 atoms): 2,256 s on 32 vCPUs (Intel Xeon).", "RPBE single points on 3 structures in our DFT code, with a search for lower electronic states (273 atoms): 4,432 s on 16 vCPUs (AMD EPYC).", "HSE06-D3(BJ) single points on 3 structures in our DFT code, with a search for lower electronic states (273 atoms): 229 s on one H100.", "r²SCAN+rVV10 force constants by finite differences in our DFT code, 4 runs (273 atoms): 14,780 to 42,789 s each on 16 vCPUs (AMD EPYC, Intel Xeon).", "search for the lowest product with the learned potential PET-MAD and D3(BJ) (273 atoms): 623 s on 16 vCPUs (Intel Xeon)."]}